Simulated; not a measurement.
{"formula": "Ca6As3P", "space_group": "P2_1/c", "property": "surface energy and band edges", "of": {"face": "(0 0 1)", "terminations": ["Ca2As2, with 2 Ca at 1.82 Å beneath it as cut", "2 Ca, with AsP at 0.77 Å beneath it as cut"]}, "method": {"name": "r²SCAN+rVV10 on a slab", "program": "dft"}, "notes": ["The cut breaks 9.0 Ca–As (2.90 to 3.35 Å) and 1.8 Ca–P (2.83 Å) bonds per nm², besides 1.8 Ca–As (3.73 Å) contacts, for the two new faces together.", "The slab's two sides differ, so its energy and stress are their means, and any pair of numbers is in the order of the terminations.", "The slab is bare and stoichiometric. A learned potential (PET-OMat) chose its cut.", "The remaining notes are on the crystal's structure and ground state.", "The gap in r²SCAN+rVV10 is typically 20 to 30% too narrow, by our tests."], "caution": "Some of these results are doubtful; see the notes after them.", "structure": {"cell": {"a": 7.226, "b": 7.651, "c": 12.611, "beta": 124.7}, "sites": [["Ca", "4e", 0.1183, 0.186, 0.4295], ["Ca", "4e", 0.2369, 0.6935, 0.4225], ["Ca", "4e", 0.4001, 0.078, 0.2528], ["As", "2a", 0, 0, 0], ["As", "4e", 0.2233, 0.0725, 0.7474], ["P", "2d", 0.5, 0, 0.5]], "relaxed_in": "r²SCAN+rVV10", "starting_structure": "a calculated one from the Alexandria database", "slab": {"atoms": 40, "thickness_A": 20.7, "surface_cell": {"a": 7.23, "b": 7.65, "gamma": 90.0}}}, "values": {"mean_surface_energy_J_per_m2": null, "ionisation_energy_eV": null, "electron_affinity_eV": null}, "ground_state": {"method": "r²SCAN+rVV10", "program": "dft", "energy_above_hull_meV_per_atom": 55, "magnetic_order": "none"}, "notes_on_the_results": {"notes": ["As cut, the slab has an electric field inside, from a polar cut or from charge that passes between its sides, and it wasn't relaxed. Another termination of this face needn't have one. Such a field tilts a slab's levels, and makes its energy depend on its thickness. So its figures are unreliable, and none is given as a value."], "on_the_method": {"known_error": "None applies, since it gives no value."}}, "run_times": {"this_property": ["The learned potential PET-OMat, first guess at the structure, which DFT may not use (20 atoms): 9 s on 4 vCPUs (AMD EPYC).", "The learned potential PET-OMat, screening and relaxations of candidate slabs, 3 runs (at most 128 atoms): from 39 s (1 face) to 10 min (12 faces) on 16 vCPUs, summing to 14 min.", "r²SCAN+rVV10 relaxation in a fixed cell, 5 runs (cell with vacuum): from 16 s (20 atoms, 9 k-points, 6 steps) to 59 s (40 atoms, 12 k-points, 6 steps) on 16 vCPUs (AMD EPYC), summing to 3.3 min.", "r²SCAN+rVV10 single point, 10 runs: from 12 s (40 atoms, 6 k-points, cell with vacuum) to 1.9 min (40 atoms, 64 k-points, cell with vacuum) on 16 vCPUs, summing to 8.3 min.", "r²SCAN+rVV10 single point, 4 runs (20 atoms): from 20 s (3×3×3 k-mesh) to 49 s (9 k-points, cell with vacuum) on 4 vCPUs, summing to 2.4 min.", "r²SCAN+rVV10 single point with band energies, 2 runs (cell with vacuum): 60 s (40 atoms, 16 k-points, bands at 16 k-points) and 82 s (60 atoms, 6 k-points, bands at 14 k-points) on 16 vCPUs (AMD EPYC).", "r²SCAN+rVV10 single point with band energies, 2 runs (20 atoms, bands at 1 k-point): 17 s (18 k-points) and 20 s (24 k-points) on 4 vCPUs (AMD EPYC).", "HSE06 single point (20 atoms, 24 k-points): 27 s on 32 vCPUs (Intel Xeon).", "HSE06 single point, 2 runs (cell with vacuum): 45 s (20 atoms, 9 k-points) and 68 s (40 atoms, 4 k-points) on 16 vCPUs (AMD EPYC).", "Together these used 8.4 vCPU-hours.", "These runs were for 4 cuts of its faces together."]}}